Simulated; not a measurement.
{"series": "Kinks in the B step (close-packed, with a triangular microfacet) on Rh(111)", "what_changes": "the kinks' spacing", "about": "These values are gathered from the members' own records, and the series may have further members that aren't given here. A pair of members is compared in the methods that have both. The methods disagree on it if two put it in opposite orders, each by more than any stated margin, and it's otherwise too close to tell if one is within that margin. Signs are counted likewise. A percentage is null where the mean size is within the margin. Agreement between methods doesn't show that they're right.", "quantities": [{"quantity": "the kink's energy, in meV", "methods_and_checks": ["Single points in VASP on PBEsol's structures, each stretched to the method's own bulk lattice, at 0 K and with no reconstruction. The slabs are about 12.5 Å thick, with 0.3 eV of smearing. The method missed our check against ten measured kink energies: r²SCAN+rVV10 was within about 35% on Cu, Ag and Ni, up to 53% high on Pt, and far off on Pb. It was far off on TiN too, in a comparison that isn't like for like."], "members": [{"member": "6.7 Å", "note": "In r²SCAN+rVV10, spin lowers the thinner kinked slab by 4 meV for each kink, so that method's values, which are without spin, aren't of its lowest state. The other methods weren't tried with spin.", "r²SCAN+rVV10": 284.0, "PBEsol": 293.0, "RPBE": 239.0, "LDA": 304.0}, {"member": "9.3 Å", "note": "In r²SCAN+rVV10, spin lowers the thinner kinked slab by 11 meV for each kink, so that method's values, which are without spin, aren't of its lowest state. The other methods weren't tried with spin.", "r²SCAN+rVV10": 285.0, "PBEsol": 289.0, "RPBE": 235.0, "LDA": 301.0}, {"member": "12.0 Å", "note": "In r²SCAN+rVV10, spin lowers the thinner kinked slab by 17 meV for each kink, so that method's values, which are without spin, aren't of its lowest state. The other methods weren't tried with spin.", "r²SCAN+rVV10": 284.0, "PBEsol": 289.0, "RPBE": 234.0, "LDA": 300.0}], "agreement": {"margin": 15.0, "all methods": {"on_each_member's_sign": {"agree": 3, "disagree": 0}, "on_each_pair's_order": {"agree": 0, "disagree": 0, "too_close_to_tell": 3}}, "PBEsol against r²SCAN+rVV10": {"on_each_member's_sign": {"agree": 3, "disagree": 0}, "on_each_pair's_order": {"agree": 0, "disagree": 0, "too_close_to_tell": 3}, "mean_difference": 6.0, "mean_absolute_difference_as_percent_of_the_mean_size": 2.1, "mean_absolute_difference_in_changes_between_members_as_percent_of_their_mean_size": null}, "RPBE against r²SCAN+rVV10": {"on_each_member's_sign": {"agree": 3, "disagree": 0}, "on_each_pair's_order": {"agree": 0, "disagree": 0, "too_close_to_tell": 3}, "mean_difference": -48.3, "mean_absolute_difference_as_percent_of_the_mean_size": 17.0, "mean_absolute_difference_in_changes_between_members_as_percent_of_their_mean_size": null}, "LDA against r²SCAN+rVV10": {"on_each_member's_sign": {"agree": 3, "disagree": 0}, "on_each_pair's_order": {"agree": 0, "disagree": 0, "too_close_to_tell": 3}, "mean_difference": 17.3, "mean_absolute_difference_as_percent_of_the_mean_size": 6.1, "mean_absolute_difference_in_changes_between_members_as_percent_of_their_mean_size": null}}}]}